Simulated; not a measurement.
{"series": "W in place of Al at the grain boundaries of Al3Sc (L12)", "what_changes": "the boundary", "about": "These values are gathered from the members' own records, and the series may have further members that aren't given here. A pair of members is compared in the methods that have both. The methods disagree on it if two put it in opposite orders, each by more than any stated margin, and it's otherwise too close to tell if one is within that margin. Signs are counted likewise. A percentage is null where the mean size is within the margin. Agreement between methods doesn't show that they're right.", "quantities": [{"quantity": "segregation energy, in eV: the guest's lowest form at the boundary less its lowest in the bulk, so negative where it's bound", "methods_and_checks": ["r²SCAN relaxations, from a learned potential's search, with the other methods as single points on those structures, scaled to their own lattices. They're at 0 K, with one guest in a small periodic cell. A guest is kept to its named sort of site, in the bulk too, though it may prefer another. In our tests on 6 cases in conducting compounds, twice the area moved the lowest segregation energy by 0.03 eV on average (3% of the mean size, and at most 0.05 eV), and the change in the work of separation by 0.02 eV on average (2% of the mean size, and at most 0.03 eV). Harder searches on other potentials found a form over 0.05 eV lower, in the bulk or at the boundary, in 1 of 20 random cases, and on the faces in 1 of 20. The wider cells were of NiAl, RuAl and TiN, the searches were in those, ZrN and TaN, and neither had a silicide or an antisite. Too few measurements could be compared to pass or fail our segregation energies in conducting compounds. Against the only one, a loosely measured free energy in NiAl, r²SCAN bound the guest too strongly, by 438% of the measured size."], "members": [{"member": "Σ11 (113)[1-10] symmetric tilt boundary", "r²SCAN": -0.17, "PBEsol": -0.11, "RPBE": -0.05}, {"member": "Σ5 (210)[001] symmetric tilt boundary", "r²SCAN": -0.85, "PBEsol": -0.78, "RPBE": -0.74}, {"member": "Σ3 (112)[1-10] symmetric tilt boundary", "r²SCAN": -0.69, "PBEsol": -0.5, "RPBE": -0.45}, {"member": "Σ5 (310)[001] symmetric tilt boundary", "r²SCAN": -1.5, "PBEsol": -1.41, "RPBE": -1.32}], "agreement": {"margin": 0.05, "all methods": {"on_each_member's_sign": {"agree": 3, "disagree": 0, "too_close_to_tell": 1}, "on_each_pair's_order": {"agree": 6, "disagree": 0}}, "PBEsol against r²SCAN": {"on_each_member's_sign": {"agree": 4, "disagree": 0}, "on_each_pair's_order": {"agree": 6, "disagree": 0}, "mean_difference": 0.102, "mean_absolute_difference_as_percent_of_the_mean_size": 12.8, "mean_absolute_difference_in_changes_between_members_as_percent_of_their_mean_size": 9.9}, "RPBE against r²SCAN": {"on_each_member's_sign": {"agree": 3, "disagree": 0, "too_close_to_tell": 1}, "on_each_pair's_order": {"agree": 6, "disagree": 0}, "mean_difference": 0.162, "mean_absolute_difference_as_percent_of_the_mean_size": 20.2, "mean_absolute_difference_in_changes_between_members_as_percent_of_their_mean_size": 10.8}}}, {"quantity": "change in the ideal work of separation, in eV for each guest, when the boundary is parted into two free faces, with the guest in its lowest form on or just under either face", "methods_and_checks": ["r²SCAN relaxations, from a learned potential's search, with the other methods as single points on those structures, scaled to their own lattices. They're at 0 K, with one guest in a small periodic cell. A guest is kept to its named sort of site, in the bulk too, though it may prefer another. In our tests on 6 cases in conducting compounds, twice the area moved the lowest segregation energy by 0.03 eV on average (3% of the mean size, and at most 0.05 eV), and the change in the work of separation by 0.02 eV on average (2% of the mean size, and at most 0.03 eV). Harder searches on other potentials found a form over 0.05 eV lower, in the bulk or at the boundary, in 1 of 20 random cases, and on the faces in 1 of 20. The wider cells were of NiAl, RuAl and TiN, the searches were in those, ZrN and TaN, and neither had a silicide or an antisite. Too few measurements could be compared to pass or fail our changes to cohesion in conducting compounds. r²SCAN had the right sign for 0 of 2 guests that mechanical tests find to strengthen NiAl's boundaries, or for 2 of 2 with the guest left where the cut finds it. No other compound was checked."], "members": [{"member": "Σ11 (113)[1-10] symmetric tilt boundary", "r²SCAN": 0.31, "PBEsol": 0.23, "RPBE": 0.25}, {"member": "Σ5 (210)[001] symmetric tilt boundary", "r²SCAN": 0.51, "PBEsol": 0.51, "RPBE": 0.51}, {"member": "Σ3 (112)[1-10] symmetric tilt boundary", "note": "In r²SCAN, on the faces, the cell without the guest is magnetic, which may be an artefact. ", "r²SCAN": 0.57, "PBEsol": 0.4, "RPBE": 0.41}, {"member": "Σ5 (310)[001] symmetric tilt boundary", "r²SCAN": 0.92, "PBEsol": 0.88, "RPBE": 0.85}], "agreement": {"margin": 0.05, "all methods": {"on_each_member's_sign": {"agree": 4, "disagree": 0}, "on_each_pair's_order": {"agree": 5, "disagree": 1}}, "PBEsol against r²SCAN": {"on_each_member's_sign": {"agree": 4, "disagree": 0}, "on_each_pair's_order": {"agree": 5, "disagree": 1}, "mean_difference": -0.0725, "mean_absolute_difference_as_percent_of_the_mean_size": 12.6, "mean_absolute_difference_in_changes_between_members_as_percent_of_their_mean_size": 29.1}, "RPBE against r²SCAN": {"on_each_member's_sign": {"agree": 4, "disagree": 0}, "on_each_pair's_order": {"agree": 5, "disagree": 1}, "mean_difference": -0.0725, "mean_absolute_difference_as_percent_of_the_mean_size": 12.6, "mean_absolute_difference_in_changes_between_members_as_percent_of_their_mean_size": 25.9}}}]}